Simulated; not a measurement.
{"formula": "Ag2Co2F7", "space_group": "I4_1/amd", "property": "plasma frequency and Fermi velocity", "method": {"name": "r²SCAN+U (U = 2.3 eV on Co)", "program": "The DFT code and BoltzTraP2 26.3.1", "known_error": "In our tests on 28 metals, its plasma frequencies missed the measured ones by 13% in the median and were mostly too high, most of all in the magnets Fe and FeSn, at 1.7 and 2.6 times the measured."}, "notes": ["BoltzTraP2 interpolated the bands from 320 irreducible k-points. The sums over the Fermi surface are at 300 K, without spin–orbit coupling. The plasma frequency is Drude's, unscreened. All electrons are taken to have one mean free path λ, which isn't calculated. Correlations that make electrons heavier are left out.", "These figures depend on the U, and this method can leave a real Mott insulator metallic.", "These are the figures of the magnetic order that is given, and can change much with that order.", "The remaining notes are on the crystal's structure and ground state.", "r²SCAN+U can choose the wrong magnetic order, or give one to a crystal that really has none.", "With a U, an order of the d orbitals can distort a crystal far more than it really does."], "caution": "The crystal's structure or ground state is in some doubt; see the notes after the results.", "structure": {"origin_choice": 2, "cell": {"a": 7.412, "c": 10.355}, "sites": [["Ag", "8c", 0, 0, 0], ["Co", "8d", 0, 0, 0.5], ["F", "4a", 0, 0.75, 0.125], ["F", "8e", 0, 0.25, 0.1795], ["F", "16g", 0.3009, 0.5509, 0.875]], "relaxed_in": "r²SCAN+U (U = 2.3 eV on Co)", "starting_structure": "a guess, made by putting other elements into another crystal's structure, and relaxing or resizing it with learned potentials"}, "values": {"plasma_frequency_eV": 0.66, "rms_fermi_velocity_1e5_m_per_s": 0.71, "resistivity_times_mean_free_path_1e-16_ohm_m2": 89.5, "lowest_plasma_frequency_eV": 0.56, "highest_plasma_frequency_eV": 0.71, "resistivity_times_mean_free_path_along_best_axis_1e-16_ohm_m2": 81.9, "resistivity_times_mean_free_path_along_worst_axis_1e-16_ohm_m2": 110}, "ground_state": {"method": "r²SCAN+U", "program": "dft", "energy_above_hull_meV_per_atom": 0, "magnetic_order": "antiferromagnetic"}, "notes_on_the_results": {"notes": ["The plasma frequency is 0.71 eV in the ab plane and 0.56 along c, with a root mean square of 0.66. On their own k-mesh, these sums have 0.43 states per eV and atom at the Fermi level.", "The resistivity times λ is 81.9 × 10⁻¹⁶ Ω m² in the ab plane and 110 along c, with a harmonic mean of 89.5.", "The remaining notes are on the crystal's structure and ground state.", "The crystal's relaxation began in space group Fd-3m with 22 atoms in the primitive cell, and didn't keep that symmetry.", "The ground state's Fermi level lies about 0.3 eV below a gap of about 2.2 eV, with 2 holes between them for every 22 atoms.", "The crystal comes out as a metal with its U, which suits insulators: a U favours moments, and an order of charges or orbitals that would open a gap can be missed."]}, "run_times": {"this_property": ["r²SCAN+U single point with band energies, 5 runs (22 atoms, 7×7×7 k-mesh, spin-polarised): from 39 s (bands at 64 k-points) to 86 s (bands at 320 k-points) on 16 vCPUs (AMD EPYC), summing to 5.2 min.", "BoltzTraP2, band interpolation and Boltzmann transport, 3 runs (22 atoms, 12 bands): from 4 s (64 irreducible k-points) to 5 s (320 irreducible k-points) on 4 vCPUs (AMD EPYC), summing to 13 s.", "Together these used 85 vCPU-minutes."]}}